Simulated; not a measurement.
{"formula": "Zr2Pt2GaSb", "space_group": "I-42d", "property": "point defect", "of": {"defect": "O on Sb's site"}, "method": {"name": "r²SCAN supercell at one k-point, searched from several starting structures in PBEsol, corrected for its size, and set against HSE06's band edges", "program": "VASP 6.6.1, with our DFT code for the band edges and the permittivity, and pydefect 0.10.1 for the correction"}, "notes": ["O₂ is taken as no richer than at 1000 K and 1 bar, and all else is at 0 K.", "The remaining notes are on the crystal's structure and ground state.", "In an intermetallic compound, boride, carbide or silicide of a transition metal, the gap in r²SCAN can be too wide as well as too narrow.", "With spin–orbit coupling a gap in r²SCAN is usually too narrow, so it needn't be nearer the real one than the gap without."], "caution": "Some of these results are doubtful; see the notes after them.", "structure": {"cell": {"a": 6.292, "c": 12.567}, "sites": [["Zr", "8c", 0, 0, 0.2446], ["Pt", "8d", 0.2443, 0.25, 0.125], ["Ga", "4a", 0, 0, 0], ["Sb", "4b", 0, 0, 0.5]], "relaxed_in": "r²SCAN", "starting_structure": "a calculated one from the Open Quantum Materials Database"}, "values": {"host_band_gap_eV": 1.4, "stable_charges": [0, -1, -2, -3], "further_charges_may_be_stable": true, "transition_levels": [{"charges": "0/-1", "above_valence_band_eV": 0.41, "below_conduction_band_eV": 0.99}, {"charges": "-1/-2", "above_valence_band_eV": 0.99, "below_conduction_band_eV": 0.41}, {"charges": "-2/-3", "above_valence_band_eV": 1.13, "below_conduction_band_eV": 0.27}], "formation_energy_with_fermi_level_at_valence_band_top_eV": {"0": 5.27, "-1": 5.68, "-2": 6.67, "-3": 7.8}, "formation_energy_with_fermi_level_in_mid_gap_eV": 4.98, "growth_for_these_energies": {"favours_the_defect": "most", "chemical_potentials_from_elements_at_0_K_eV": {"O": -4.96, "Sb": -1.19}, "in_equilibrium_with": ["solid ZrPt from the Materials Project", "solid ZrPtGa from the Materials Project", "solid ZrO₂ from the Materials Project", "solid Pt₂ZrGa from our own calculations"]}, "unpaired_electrons": {"0": 1, "-1": 0, "-2": 1, "-3": 0}, "capture_of_a_carrier": {"charge_before": -2, "captures": "hole", "zero_phonon_line_eV": 0.99, "relaxation_energy_eV": 0.1, "mean_phonon_energy_meV": 23, "huang_rhys_factor": 4.6, "classical_barrier_to_nonradiative_capture_eV": 1.91, "emission_peak_if_radiative_eV": 0.89, "emission_width_at_300_K_eV": 0.18}}, "ground_state": {"method": "r²SCAN", "program": "our DFT code", "energy_above_hull_meV_per_atom": 0, "magnetic_order": "none"}, "notes_on_the_results": {"notes": ["Charges from +1 to −3 were calculated, in a supercell of 60 atoms whose images lie 11.8 Å apart. There, at one mean-value k-point, away from Γ, VASP relaxed 25 defect structures with PBEsol, and then, with r²SCAN, the best at each charge that the defect held. A relaxation stops, often at its first step in the second functional, once it is predicted to gain under 4 meV more in the first or 8 meV in the second, and that gain is counted. One that runs out of steps may have up to 50 meV left. The size correction (after Kumagai and Oba) uses a static permittivity of 20.", "Aligned by the mean electrostatic potential, HSE06's valence-band top lies 0.19 eV below r²SCAN's, and its conduction-band bottom level with r²SCAN's, whose gap is 1.21 eV with the supercell's settings. These values leave out spin–orbit coupling, which narrows the ground state's gap by 0.13 eV. Unless it is said below, a deep level stays put while those edges move, so its depth changes by that edge's shift.", "At a charge of 0 the hole has a wide orbital made of the band's own states, so that hole's energy is counted from the valence-band top, and moves with it from r²SCAN to HSE06.", "At a charge of 0, with one unpaired electron and 66% of the atoms' spin on four Zr, one Pt and one O, it has 3 Zr at 2.09 to 3.08 Å and 1 Pt at 2.41 Å, where Sb had 4 Pt at 2.74 Å and 6 Zr at 3.15 to 3.21 Å (of which 3 Zr are now 3.93 to 4.31 Å away and 3 Pt are now 2.97 to 4.18 Å away), and lies 1.5 Å off the site. At a charge of −1, it has 3 Zr at 2.07 to 3.16 Å and 1 Pt at 2.34 Å, where Sb had 4 Pt at 2.74 Å and 6 Zr at 3.15 to 3.21 Å (of which 3 Zr are now 3.93 to 4.40 Å away and 3 Pt are now 3.01 to 4.22 Å away), and lies 1.6 Å off the site. At a charge of −2, with one unpaired electron and 61% of the atoms' spin on four Zr and one Pt, it has 3 Zr at 2.06 to 3.08 Å and 1 Pt at 2.33 Å, where Sb had 4 Pt at 2.74 Å and 6 Zr at 3.15 to 3.21 Å (of which 3 Zr are now 3.96 to 4.39 Å away and 3 Pt are now 3.05 to 4.24 Å away), and lies 1.6 Å off the site. At a charge of −3, it has 3 Zr at 2.08 to 2.83 Å and 1 Pt at 2.35 Å, where Sb had 4 Pt at 2.74 Å and 6 Zr at 3.15 to 3.21 Å (of which 3 Zr are now 3.92 to 4.54 Å away and 3 Pt are now 3.12 to 4.32 Å away), and lies 1.7 Å off the site.", "At a charge of −2 the defect can capture a hole from the valence-band top, which frees 0.99 eV. The atoms then move, by 1.8 amu^½ Å in mass-weighted distance, and give 0.10 eV to phonons, so the emission peaks at 0.89 eV. Of that relaxation, 0.02 eV is the correction for the cell's size, mostly for the ions' polarisation beyond it. The motion and its forces are only those within the cell. By the forces that set off that motion, the phonons' mean energy is 23 meV, and so the Huang–Rhys factor is 4.6. That makes the band 0.11 eV wide at half its height in the cold, and 0.18 eV at 300 K. The two states' parabolas cross 1.9 eV up, which is the classical barrier to capture without light. Any error in HSE06's gap passes into these energies. Stiff modes rule the phonons' mean energy, so the Huang–Rhys factor is a lower bound. In our tests in GaN, this method's emission peaks were 0.15 to 0.9 eV too low.", "This method has missed carriers that trap themselves on low-spin Co in its oxides, so it may miss one on Pt here, and a level near a band edge may in truth be deeper. That near the conduction-band bottom, and at so high a charge, (−2/−3) may not lie in the gap at all, given the error of the correction for the cell's size.", "The charge +1 would be stable if its energy weren't taken to move with the valence-band top from r²SCAN to HSE06. In our runs HSE06 gave about two thirds of such defects a positive charge, so any level near that band may be wrong, and +1 may be stable.", "With the Fermi level at the valence-band top, the formation energy is 5.30 eV at a charge of +1. By these runs that charge is never stable, and in a larger cell the defect may not keep it.", "The charge −2 is stable by only 0.07 eV, which is within this method's error, so it may not be stable at all. Only the nearest neighbours are listed, so longer bonds may be left out."], "on_the_method": {"known_error": "Twenty donors' levels were 0.15 eV from measured ones on average, but the seven deeper than 0.1 eV were 0.4 off and the worst 1.4; formation energies were 0.5 eV off for Schottky and Frenkel pairs, nearly all in halides, and a like calculation of neutral oxygen vacancies was 0.8 eV off."}}, "run_times": {"this_property": ["Our DFT code, r²SCAN single point (12 atoms, 36 k-points): 10 s on 4 vCPUs (AMD EPYC).", "Our DFT code, HSE06 single point with band energies (12 atoms, 75 k-points, bands at 2 k-points): 2.3 min on 16 vCPUs (AMD EPYC).", "Our DFT code, r²SCAN single point with band energies (12 atoms, 75 k-points, bands at 4 k-points): 13 s on 4 vCPUs (AMD EPYC).", "Our DFT code, r²SCAN DFPT Γ-point phonons, permittivity and Born charges with their ground state (12 atoms, 5×5×5 k-mesh, further k-points of its own for the field's response): 69 s on 16 vCPUs (AMD EPYC).", "pydefect, finite-size charge corrections, 29 runs: 2 to 3 s each on 4 vCPUs, summing to 63 s.", "Its runs, timed or not, include those on the perfect crystal, and any on an element, but not those behind its hull of competing phases."]}}